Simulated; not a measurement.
{"formula": "GeV(BO3)2", "space_group": "R-3", "property": "band gap and magnetic moments under pressure", "method": {"name": "r²SCAN+U (U = 1 eV on V), from cells of slightly less and more volume with the shape and atoms relaxed, at 0 K", "program": "dft", "known_error": "In our tests of r²SCAN on nine mostly stiff crystals without moments, the gap's dE/d ln V was on average 1.0 eV from the measured one and its dE/dP 7 meV per GPa, though a soft crystal's error per GPa can be many times that, and those tests say nothing of a magnet's slopes."}, "notes": ["The remaining notes are on the crystal's structure and ground state.", "In our tests on oxides, the gap in r²SCAN with a U missed measured ones by 0.5 eV on average, and was about as often too wide as too narrow.", "r²SCAN+U can choose the wrong magnetic order, or give one to a crystal that really has none."], "values": {"gap_slope_with_pressure_meV_per_GPa": -10.0, "gap_slope_with_log_volume_eV": 1.71, "least_direct_gap_slope_with_log_volume_eV": 1.45, "log_moment_slope_with_log_volume": 0.07, "hydrostatic_bulk_modulus_GPa": 170}, "structure": {"cell": {"a": 4.612, "c": 14.613}, "sites": [["Ge", "3a", 0, 0, 0], ["V", "3b", 0, 0, 0.5], ["B", "6c", 0, 0, 0.2596], ["O", "18f", 0.0223, 0.383, 0.4092]], "relaxed_in": "r²SCAN+U (U = 1 eV on V)", "starting_structure": "a calculated one from the Open Quantum Materials Database"}, "ground_state": {"method": "r²SCAN+U", "program": "dft", "energy_above_hull_meV_per_atom": 38, "band_gap_eV": 2.25, "magnetic_order": "antiferromagnetic"}, "notes_on_the_results": {"notes": ["With 2% less and more volume (steps of 0.02 in ln V), and the shape and atoms relaxed, in the same magnetic order, the pressure changes by +3.57 and −3.24 GPa, which is a bulk modulus of 170 GPa. Each 1% of volume changes a by 0.21% and c by 0.59%.", "The r²SCAN+U gap changes by −33 meV when squeezed and by +35 meV when stretched, so dE/d ln V is 1.71 eV and dE/dP is −10.0 meV per GPa.", "The least direct gap changes by −27 meV when squeezed and by +30 meV when stretched, so its dE/d ln V is 1.45 eV and its dE/dP is −8.5 meV per GPa.", "The integral of the spin density's size, which is 0.31 μB per atom, changes by −0.14% when squeezed and by +0.14% when stretched, so d ln m/d ln V is 0.07."]}, "run_times": {"this_property": ["r²SCAN+U relaxation in a fixed cell, 9 runs (20 atoms, 224 k-points, spin-polarised): from 19 s (2 steps) to 43 s (4 steps) on 16 vCPUs (AMD EPYC), summing to 5.0 min.", "r²SCAN+U single point with band energies, 3 runs (20 atoms, 224 k-points, spin-polarised): from 22 s to 29 s (both of those: bands at 110 k-points) on 16 vCPUs (AMD EPYC), summing to 78 s.", "Together these used 1.7 vCPU-hours."]}}